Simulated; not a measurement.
{"formula": "ZnS", "space_group": "P3m1", "property": "dielectric response", "method": {"name": "r²SCAN perturbation theory, at 0 K", "program": "dft", "known_error": "In our tests against measurements, in r²SCAN, electronic permittivities of main-group and closed-shell compounds were typically 4% too high (65 crystals), and static ones under 20 were 4% off (85, mostly measured at room temperature)."}, "notes": ["The indices and the reflectance, at normal incidence, hold well below the gap and above the vibrations, and the polarisability is by Clausius and Mossotti's relation. A single permittivity is a mean over directions, and the single index and the reflectance follow from the mean electronic permittivity. The principal indices are listed lowest first, and the birefringence is their spread.", "Tensors have x along a and y in the plane of a and b, and a Born tensor is that of the atom at its site's listed position, with a row for each direction of the field. An element's sites are numbered in the structure's order.", "The listed frequencies are harmonic, at Γ and transverse, with each degenerate set given once. Stability away from Γ wasn't calculated.", "The static permittivity is for a cell that keeps its shape, so it leaves out any part from a piezoelectric strain.", "The remaining notes are on the crystal's structure and ground state.", "The gap in r²SCAN is typically 20 to 30% too narrow, by our tests."], "caution": "Some of these results are doubtful; see the notes after them.", "values": {"static_permittivity": 8.51, "electronic_permittivity": 5.43, "ionic_permittivity": 3.09, "refractive_index": 2.33, "principal_refractive_indices": [2.329, 2.329, 2.331], "birefringence": 0.002, "reflectance_below_the_gap": 0.159, "electronic_polarisability_Å3_per_formula_unit": 5.57, "static_permittivity_tensor": [[8.5, 0, 0], [0, 8.5, 0], [0, 0, 8.55]], "electronic_permittivity_tensor": [[5.42, 0, 0], [0, 5.42, 0], [0, 0, 5.43]], "born_charges_e": [{"site": "Zn1", "mean": 1.99}, {"site": "Zn2", "mean": 1.98, "tensor": [[1.96, 0, 0], [0, 1.96, 0], [0, 0, 2.02]]}, {"site": "Zn3", "mean": 1.98, "tensor": [[1.95, 0, 0], [0, 1.95, 0], [0, 0, 2.02]]}, {"site": "Zn4", "mean": 1.99}, {"site": "Zn5", "mean": 1.99}, {"site": "Zn6", "mean": 1.99}, {"site": "Zn7", "mean": 1.98, "tensor": [[1.97, 0, 0], [0, 1.97, 0], [0, 0, 1.99]]}, {"site": "Zn8", "mean": 1.99}, {"site": "Zn9", "mean": 1.99}, {"site": "Zn10", "mean": 1.99}, {"site": "Zn11", "mean": 1.99}, {"site": "Zn12", "mean": 1.98, "tensor": [[1.97, 0, 0], [0, 1.97, 0], [0, 0, 1.99]]}, {"site": "Zn13", "mean": 1.99}, {"site": "Zn14", "mean": 1.99}, {"site": "Zn15", "mean": 1.99}, {"site": "Zn16", "mean": 1.99}, {"site": "S1", "mean": -1.98, "tensor": [[-1.97, 0, 0], [0, -1.97, 0], [0, 0, -2.01]]}, {"site": "S2", "mean": -1.98, "tensor": [[-1.96, 0, 0], [0, -1.96, 0], [0, 0, -2.0]]}, {"site": "S3", "mean": -1.98}, {"site": "S4", "mean": -1.99}, {"site": "S5", "mean": -1.99}, {"site": "S6", "mean": -1.99}, {"site": "S7", "mean": -1.98, "tensor": [[-1.97, 0, 0], [0, -1.97, 0], [0, 0, -2.01]]}, {"site": "S8", "mean": -1.99}, {"site": "S9", "mean": -1.99}, {"site": "S10", "mean": -1.99}, {"site": "S11", "mean": -1.99}, {"site": "S12", "mean": -1.98, "tensor": [[-1.97, 0, 0], [0, -1.97, 0], [0, 0, -2.01]]}, {"site": "S13", "mean": -1.99}, {"site": "S14", "mean": -1.99}, {"site": "S15", "mean": -1.99}, {"site": "S16", "mean": -1.99}], "infrared_active_frequencies_cm-1": [18, 18, 34, 34, 40, 40, 47, 48, 57, 64, 65, 69, 69, 71, 71, 72, 77, 77, 112, 112, 142, 165, 166, 183, 183, 193, 193, 196, 273, 273, 274, 274, 275, 275, 277, 278, 280, 281, 283, 283, 285, 286, 287, 288, 288, 338, 338, 338, 338, 338, 339, 339, 339, 340, 340, 341, 342, 342, 342, 342], "permittivity_that_each_adds": [0.0, 0.0, 0.0, 0.0, 0.0, 0.0, 0.0, 0.0, 0.0, 0.0, 0.0, 0.0, 0.0, 0.0, 0.0, 0.0, 0.0, 0.0, 0.0, 0.0, 0.0, 0.0, 0.0, 0.0, 0.0, 0.0, 0.0, 0.0, 1.04, 1.94, 0.03, 0.07, 0.0, 0.0, 0.0, 0.0, 0.0, 0.0, 0.0, 0.0, 0.0, 0.0, 0.0, 0.0, 0.0, 0.0, 0.0, 0.0, 0.0, 0.0, 0.0, 0.0, 0.0, 0.0, 0.0, 0.0, 0.0, 0.0, 0.0, 0.0], "other_optical_frequencies_cm-1": [58, 142], "highest_polar_longitudinal_frequency_cm-1": 343}, "measured": ["Measured on ZnS (phase not stated): electronic permittivity 5.14 (298 K).", "Measured on ZnS (zincblende, F-43m): electronic permittivity 5.14.", "Measured on ZnS (F-43m): highest zone-centre phonon 277.5 cm⁻¹ (16 K, Raman scattering).", "Measured on ZnS (F-43m): highest zone-centre phonon 277 cm⁻¹ (Raman scattering at room temperature).", "Measured on ZnS (phase not stated): refractive index 2.35 (nominal, over 0.4-20 um).", "Measured on ZnS (phase not stated): refractive index 2.36 (optical region).", "Measured on ZnS (phase not stated): refractive index 2.37 (bulk value).", "Measured on ZnS (wurtzite, P63mc): size of the birefringence 0.02.", "Measured on ZnS (wurtzite, P63mc): size of the birefringence 0.004 (single crystal, at 1400 nm).", "Measured on ZnS (phase not stated): static permittivity 8.3 (bulk value).", "Measured on ZnS (F-43m): static permittivity 8.9 (300 K, oscillator fit to infrared reflectivity).", "Measured on ZnS (sphalerite, F-43m): static permittivity 8.3 (at 10^12 Hz).", "Measured on ZnS (phase not stated): zone-centre LO phonon 357 cm⁻¹ (polar optical phonon).", "Measured on ZnS (ZnS structure): zone-centre LO phonon 350 cm⁻¹ (infrared reflectivity oscillator fit).", "Measured on ZnS (β, F-43m): zone-centre LO phonon 352 cm⁻¹."], "structure": {"cell": {"a": 3.811, "c": 49.799}, "sites": [["Zn", "1a", 0, 0, 0], ["Zn", "1a", 0, 0, 0.1251], ["Zn", "1a", 0, 0, 0.2503], ["Zn", "1a", 0, 0, 0.4377], ["Zn", "1a", 0, 0, 0.6252], ["Zn", "1a", 0, 0, 0.8126], ["Zn", "1b", "1/3", "2/3", 0.0626], ["Zn", "1b", "1/3", "2/3", 0.3127], ["Zn", "1b", "1/3", "2/3", 0.5002], ["Zn", "1b", "1/3", "2/3", 0.6876], ["Zn", "1b", "1/3", "2/3", 0.8751], ["Zn", "1c", "2/3", "1/3", 0.1877], ["Zn", "1c", "2/3", "1/3", 0.3752], ["Zn", "1c", "2/3", "1/3", 0.5627], ["Zn", "1c", "2/3", "1/3", 0.7501], ["Zn", "1c", "2/3", "1/3", 0.9375], ["S", "1a", 0, 0, 0.0469], ["S", "1a", 0, 0, 0.172], ["S", "1a", 0, 0, 0.2971], ["S", "1a", 0, 0, 0.4846], ["S", "1a", 0, 0, 0.672], ["S", "1a", 0, 0, 0.8594], ["S", "1b", "1/3", "2/3", 0.1095], ["S", "1b", "1/3", "2/3", 0.3596], ["S", "1b", "1/3", "2/3", 0.547], ["S", "1b", "1/3", "2/3", 0.7345], ["S", "1b", "1/3", "2/3", 0.9219], ["S", "1c", "2/3", "1/3", 0.2346], ["S", "1c", "2/3", "1/3", 0.4221], ["S", "1c", "2/3", "1/3", 0.6095], ["S", "1c", "2/3", "1/3", 0.797], ["S", "1c", "2/3", "1/3", 0.9844]], "relaxed_in": "r²SCAN", "starting_structure": "a calculated one from the Materials Project"}, "ground_state": {"method": "r²SCAN", "program": "dft", "energy_above_hull_meV_per_atom": 0, "magnetic_order": "none"}, "notes_on_the_results": {"notes": ["The k-mesh may be coarse for the vibrations. It wasn't refined further, since a small error in their forces would change the static permittivity by under 4%.", "Of the 3.09 that the ions add to the mean permittivity, 1.94 comes from the vibration at 273 cm⁻¹ (kinetic energy 67% S and 33% Zn) and 1.04 from that at 273 cm⁻¹ (67% S and 33% Zn). The polar vibrations' mean frequency, weighted by what each adds and taken over inverse squares, is 273 cm⁻¹.", "The lowest optical vibration's kinetic energy is 68% Zn and 32% S, and the highest one's 69% S and 31% Zn.", "The lowest frequency is too near zero to tell whether the crystal would distort, since for such a vibration a real one under 20 cm⁻¹ can't be told from an imaginary one."]}, "run_times": {"this_property": ["r²SCAN DFPT Γ-point phonons, permittivity and Born charges with their ground state (32 atoms, 49 k-points, further k-points of its own for the field's response): 5.5 min on 16 vCPUs (Intel Xeon)."]}}